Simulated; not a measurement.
{"formula": "La2NiCu5", "space_group": "Cmcm", "property": "optical response and colour of a metal", "method": {"name": "r²SCAN", "program": "dft", "known_error": "In our tests on 21 metals, its reflectance near 633 nm missed the measured one by 4 percentage points in the median, but by 19 to 28 in copper, TiN and AuAl₂, and in an earlier test by 38 in VN."}, "notes": ["The spectrum is that of independent particles, without local fields or spin–orbit coupling. The free electrons' damping isn't calculated, but taken as 0.1 eV. The transitions between bands are smeared by 0.1 eV, and their lifetimes, which would smooth peaks and dips, are left out.", "A reflectance is a flat surface's at normal incidence, and the colour is that of its mirror reflection in daylight. They and ε are means over polarisations. The film is free-standing and has that mean ε, and the sunlight is AM1.5G. The sphere is far smaller than the wavelength, and a value for a range is a mean over photon energy.", "r²SCAN puts the filled d bands of Cu too high, so any transitions from them begin too low, in a true metal by some tenths of an eV. r²SCAN misplaces the f levels of La, so the transitions from or to them are unreliable.", "The lowest plasmon is taken as the first energy at which ε₁ rises through zero with an ε₂ under 2, or under 5 if that zero is sharp. The strongest peak of energy loss can lie far higher. Over 8 eV ε₁ often grazes zero, so the plasmon can be many eV wide, and another zero could have counted. Its energy hasn't been tested against measurement."], "structure": {"cell": {"a": 4.152, "b": 15.409, "c": 8.907}, "sites": [["La", "4a", 0, 0, 0], ["La", "4c", 0, 0.1995, 0.25], ["Ni", "4c", 0, 0.5644, 0.25], ["Cu", "4c", 0, 0.4017, 0.25], ["Cu", "8f", 0, 0.1788, 0.6162], ["Cu", "8f", 0, 0.3446, 0.5153]], "relaxed_in": "r²SCAN", "starting_structure": "a calculated one from the Alexandria database"}, "values": {"unscreened_plasma_energy_of_free_electrons_eV": 3.38, "least_unscreened_plasma_energy_over_polarisations_eV": 2.22, "polarisation_of_plasmon_and_onset": "along a", "lowest_plasmon_eV": 11.92, "interband_onset_eV": null, "reflectance_percent": {"450 nm": 54, "550 nm": 56, "633 nm": 61, "650 nm": 61}, "permittivity_at_633_nm": {"ε1": -6.9, "ε2": 18}, "interband_ε2": {"0.5 eV": 95, "0.75 eV": 58, "1 eV": 40, "1.25 eV": 31, "1.5 eV": 27, "2 eV": 17, "3 eV": 12, "5 eV": 5.3}, "plasmonic_quality_−ε1/ε2_at_633_nm": 0.38, "colour_CIELAB": {"L*": 80, "a*": 3, "b*": 3, "C*": 4}, "sunlight_absorbed_by_an_opaque_piece_percent": 36, "daylight_through_a_10_nm_film_percent": 27, "width_of_hyperbolic_range_eV": 0.0, "absorption_of_a_small_sphere_in_water_um2_per_um3": {"400 to 700 nm": 18, "700 to 1350 nm": 4.8}, "mean_interband_ε2_from_800_to_2500_nm": 46}, "ground_state": {"method": "r²SCAN", "program": "dft", "energy_above_hull_meV_per_atom": 69, "magnetic_order": "none"}, "notes_on_the_results": {"notes": ["The free electrons' plasma energy is 3.38 eV (3.9 along a, 2.2 along b and 3.8 along c). The plasmon is given for light polarised along a, where the crystal conducts best. With the transitions between bands, the lowest plasmon lies at 11.92 eV, where that polarisation's ε₁ rises through zero and ε₂, with the free electrons' part, is 0.99.", "For light polarised along a, the ε₂ of the transitions between bands is already over 1 at 0.3 eV, the lowest energy that is looked at, so no onset is given. A clear window, in which it stays under 1 just above the plasmon, is looked for only where the plasmon lies under 5 eV.", "The absorption of a small sphere of it in water has no strong, clear peak between 0.5 and 5 eV, but rises to 98 μm² per μm³ by 5 eV. The sphere's plasmon needs ε₁ near −3.5 and a small ε₂.", "From 0.3 eV, the lowest energy that is looked at, to 0.48 eV, ε₁ is negative for one polarisation and positive for another. But to count as hyperbolic it has to be larger in size than ε₂ in both, and no such range is 0.05 eV wide. Within that stretch it comes nearest at 0.31 eV, where ε is −86 + 189i along a, 18 + 147i along b and −137 + 249i along c."]}, "run_times": {"this_property": ["r²SCAN single point with independent-particle optics (16 atoms, 270 k-points, 280 bands, k·p interpolation between the k-points): 3.0 min on 16 vCPUs (Intel Xeon)."]}}